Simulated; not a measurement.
{"step": "Si3H8* → SiH3SiH2* + SiH3*", "covered_by": "CH3*, 12 in the cell, or 7.8 a nm²", "face": "NbSi₂(10-12)", "about": "Part of a network of reactions for the thermal atomic layer deposition of NbSi2 on itself. The slab was cut from the crystal at rev-vdW-DF2's lattice (a = 4.810, c = 6.607 Å), and is 7.6 Å thick, with its lowest 52% of atoms held and Si outermost. In rev-vdW-DF2 it had the lowest surface energy, by only 1 to 3%, of 24 endings of 6 low-index faces that aren't polar, each in its smallest cell, at chemical potentials midway between those of the film's equilibria with its two neighbouring solids. In rev-vdW-DF2's tests of this slab with Cl, CO and an adatom, a finer k-mesh than the energies' moved an energy of adsorption by up to 0.006 eV (0.5%), a wider cell (where the site was the same) by 0.01 eV (1.0%), and more held layers by 0.03 eV (2.5%), where the percentages are of those energies' mean size.", "method": "Plane-wave PAW DFT in our DFT code. rev-vdW-DF2 made the structures and vibrations, from starts that learned potentials proposed, and r²SCAN+rVV10, optB88-vdW and RPBE are single points on those structures. optB88-vdW is close kin to rev-vdW-DF2, so their agreement shows little. RPBE has no dispersion, so it binds large fragments too weakly, to the slab and to each other. A star marks what is adsorbed. Energies are electronic, with no zero-point energy unless they say so. PET-MAD ran with D3 dispersion. The slab is Nb27Si60, with its lowest 45 atoms held, in a cell of 1.53 nm² by 25 Å, with a dipole correction. Its k-mesh is 2×2 shifted for structures and 3×3 shifted for energies, which are extrapolated from a Gaussian smearing of 0.2 eV. Each energy had a search for lower electronic states. rev-vdW-DF2's also tested for a magnet, and the other methods have spin only where it found one. In a bond or a structure the slab's atoms are marked (s) and the layer's (l), and z is from the slab's highest atom under the layer alone. Atoms count as bonded within 1.22 times the sum of their covalent radii plus 0.1 Å, and hollows of different stacking aren't told apart. Wavenumbers are with the slab held still, so by the reduced mass the stretch of a bond to one of its atoms is too low, by up to about half where that atom is much the lighter. The layer is held still too, so the stretch of a heavy atom's bond to one of its light atoms can be several times too low. The layer's copies are spectators, and whatever the equation names is added to them. Every structure has that same count, which stay whole on the slab but are arranged anew, and its energy is taken against the layer alone, as its own search arranged it, which needn't be the lowest way. What is added can squeeze the spectators into the rest of a small cell, which can cost more than on a wide face at this coverage. Only a metal atom that is added, bare or in a complex, may bond to spectators, and not if one of its ligands is their like. Any other bond to one counts as another species, and so as another step. Whether such a layer would form, or last at a process's temperature, isn't tested here. Each reactant and product is at its lowest found, in a cell of its own with the whole layer. But Si3H8* was sought by landing the free molecule, so a lower form may lie behind a barrier. A path may pass through such a form, and the values still count from the given one.", "the_layer_alone_in_rev-vdW-DF2": {"copies_by_their_bonds": {"C to 1 Si": 6, "C to 1 Nb and 1 Si; H to 1 Nb": 5, "C to 1 Nb": 1}, "it_rebuilds_the_face": "It moves atoms of the slab by up to about 1.5 Å."}, "search": "The learned potential PET-MAD began 36 scans and 80 guesses with the bonds half made, tried tops in 112 further arrangements of the spectators, and refined the lowest. DFT tried 1 of its lowest paths, and a lower one may exist. Moves between sites, of the spectators too, are taken to be faster than the step.", "known_errors": ["Against 15 barriers of small molecules on Ru, Rh, Ir and NiAl, derived from measurements (three are those of functionals that match molecular beams, one of them RPBE), the mean absolute error was 0.41 eV (46% of the mean size) in rev-vdW-DF2, 0.50 (55%) in r²SCAN+rVV10, 0.35 (39%) in optB88-vdW and 0.16 (18%) in RPBE. On average rev-vdW-DF2 put the 7 from the gas 0.56 eV (77%) too low, the 5 splittings on the surface 0.29 eV (31%) too low and the 3 recombinations 0.28 eV (22%) too high. In rev-vdW-DF2, 29 differences between them of over 0.2 eV (0.87 on average) were 58% off, and 86% had the right sign. So rev-vdW-DF2 missed our pass mark (0.2 eV and 25%, with differences under 50% off and 85% right in sign). RPBE met it. Trends between faces are barely tested. No measured case had a halogen, a precursor or a large ligand, or was on Mo or a silicide.", "That check is of clean faces. Among spectators only two values were checked, water's binding among O on Ru and CO's barrier to burning among O on Rh (with 0.44 of a layer, against the measured 0.5), and the mean absolute error was 0.18 eV (20% of the mean size) in rev-vdW-DF2, 0.33 (37%) in r²SCAN+rVV10, 0.18 (21%) in optB88-vdW and 0.27 (30%) in RPBE. These are too few for a pass.", "A lower arrangement may exist. A fragment that is no step's reactant has seldom had such a start.", "Of 161 random states and tops on covered faces, a search twice as long from another seed found one lower by over 0.1 eV for 29 (18%), by 1.12 eV at most, and only a higher one for 25. It found one for 1 of the 2 that had none.", "In 14 random cases with no spin in the narrower cells, VASP's r²SCAN+rVV10 gave the saddles' heights over their two ends within 0.008 eV of this program's on average (1.0% of their mean size), and 0.04 eV at worst."], "outcome": "The top is a saddle that was converged on DFT's forces, with a negative curvature along its mode. DFT relaxations from its two sides gave the structures before and after it. Those could stop at 0.05 eV/Å, so either may be a shelf and no true minimum.", "top_above_the_reactants_eV": {"covered": {"rev-vdW-DF2": 1.09, "r²SCAN+rVV10": 1.18}, "clean": {"rev-vdW-DF2": 0.0, "r²SCAN+rVV10": 0.0, "optB88-vdW": 0.0, "RPBE": 0.0}}, "top_above_the_free_molecule_eV": {"covered": {"rev-vdW-DF2": 0.68, "r²SCAN+rVV10": 0.77, "optB88-vdW": 0.83, "RPBE": 2.24, "range": "1.56 eV, 138% of their mean size (0.15 eV without RPBE)", "signs": "agree"}, "clean": {"rev-vdW-DF2": -1.53, "r²SCAN+rVV10": -1.59, "optB88-vdW": -1.12, "RPBE": -0.15}}, "top_above_the_products_eV": {"covered": {"rev-vdW-DF2": 1.66, "r²SCAN+rVV10": 1.7, "optB88-vdW": 1.5, "RPBE": 1.39, "range": "0.31 eV, 20% of their mean size (0.20 eV without RPBE)"}, "clean": {"rev-vdW-DF2": 0.98, "r²SCAN+rVV10": 1.1, "optB88-vdW": 0.96, "RPBE": 0.94}}, "reaction_energy_eV": {"covered": {"rev-vdW-DF2": -0.57, "r²SCAN+rVV10": -0.53, "signs": "differ, but only by RPBE's"}, "clean": {"rev-vdW-DF2": -0.98, "r²SCAN+rVV10": -1.1, "optB88-vdW": -0.96, "RPBE": -0.93}}, "rise_of_the_top_from_the_clean_face_eV": {"rev-vdW-DF2": 2.21, "r²SCAN+rVV10": 2.36, "optB88-vdW": 1.95, "RPBE": 2.39, "range": "0.44 eV, 20% of their mean size (0.41 eV without RPBE)", "signs": "agree"}, "entrance": "PET-MAD pressed the molecule through the layer onto the slab and lifted it off in several ways, and DFT relaxed only the highest point of the lowest one or two, with the height of its centre held and springs that keep its bonds from stretching far, which can raise it. A point whose layer then moved by over 0.8 Å is passed over, so the easiest way in may be lower. It lay 4.7 Å from the slab, and at -0.15 eV against the free molecule in rev-vdW-DF2. So no clear barrier over the gas was seen, but the potential may hide one further in. The layer moved by up to 0.7 Å in that relaxation, so a point further in may lie higher.", "rates": {"about": "By transition-state theory, at kT/h over the highest in free energy of the top and the two sides, with no tunnelling, diffusion or count of equivalent paths. Where two fragments meet, a constant is per site, and is to be multiplied by both coverages. The adsorbate's atoms vibrate harmonically on a rigid slab, with imaginary modes and those under 50 cm⁻¹ raised to that, which understates the entropy of what is loosely bound. They leave out the layer's own vibrations and the entropy of its arrangements.", "°C": [200, 300, 400], "forward": {"rev-vdW-DF2_zero_point_change_to_the_top_eV": -0.03, "rev-vdW-DF2_prefactor_over_the_top_at_300_°C_per_s": "1.4e+10", "log10_rate_constant_per_s": {"rev-vdW-DF2": [-1.1, 0.8, 2.1], "r²SCAN+rVV10": [-2.0, 0.1, 1.5], "optB88-vdW": [-4.4, -1.9, -0.2], "RPBE": [-11.6, -7.9, -5.2], "range": [10.5, 8.7, 7.3], "range_without_RPBE": [3.3, 2.7, 2.3]}}, "backward": {"rev-vdW-DF2_zero_point_change_to_the_top_eV": -0.03, "rev-vdW-DF2_prefactor_over_the_top_at_300_°C_per_s": "1.8e+13", "log10_rate_constant_per_s": {"rev-vdW-DF2": [-4.2, -1.1, 1.0], "r²SCAN+rVV10": [-4.7, -1.5, 0.7], "optB88-vdW": [-2.5, 0.3, 2.3], "RPBE": [1.2, 3.0], "range_without_RPBE": [2.2, 1.8, 1.6]}}, "from_the_gas": {"about": "Of an ideal gas that is trapped at every collision, and then either leaves or takes this step, on 15 sites a nm². It assumes a free way to where the path begins, which may be a ready hole in the layer, so the real chance may be orders of magnitude lower.", "collisions_per_site_and_s_at_10_Pa": [8400.0, 7600.0, 7000.0], "log10_chance_per_collision_if_the_way_in_is_free": {"rev-vdW-DF2": [-14.0, -12.6, -11.6], "r²SCAN+rVV10": [-14.9, -13.4, -12.3], "optB88-vdW": [-15.6, -14.0, -12.8], "RPBE": [-30.6, -26.3, -23.3], "range_without_RPBE": [1.6, 1.2]}}}, "in_rev-vdW-DF2": {"apart": {"Si3H8*": "it lies clear of the slab", "SiH3SiH2*": "Si to 2 Nb and 2 Si; H to 1 Nb", "SiH3*": "Si to 2 Nb and 1 Si; H to 1 Nb"}, "along_the_path": {"before": {"eV_against_the_top_on_the_structures_mesh": -0.19, "parting_Si1–Si5_Å": 2.39, "bonded": "Si to 2 Nb and 1 Si; H to 1 Nb (×2)"}, "top": {"eV_against_the_top_on_the_structures_mesh": 0.0, "parting_Si1–Si5_Å": 2.85, "bonded": "Si to 2 Nb and 1 Si; H to 1 Nb (×2); Si to 1 Si"}, "after": {"eV_against_the_top_on_the_structures_mesh": -0.45, "parting_Si1–Si5_Å": 3.89, "bonded": "Si to 3 Nb and 3 Si; H to 1 Nb and 1 Si (×2); Si to 1 Si"}}, "at_the_top": {"bonds_to_the_slab_Å": {"Si1–Si(s)": [2.43], "Si1–Nb(s)": [2.52, 2.55], "H2–Nb(s)": [1.87], "H3–Nb(s)": [1.89], "Si5–Si(s)": [2.51]}, "own_bonds_Å": {"Si1–H2": 1.75, "Si1–H3": 1.75, "Si1–H4": 1.48, "Si1–Si5": 2.85, "Si5–H6": 1.5, "Si5–H7": 1.5, "Si5–Si8": 2.35, "Si8–H9": 1.49, "Si8–H10": 1.5, "Si8–H11": 1.5}, "bader_charge_e": -0.55, "bader_charges_e": {"Si1": 1.18, "Si5": 1.18, "Si8": 1.92}, "work_function_eV": {"the_layer_alone": 3.68, "with_it": 3.92}, "wavenumbers_cm-1": "35 68 95 123 160 175 192 212 330 348 423 469 483 539 581 649 685 741 743 836 873 883 911 920 981 1472 1535 2090 2114 2120 2138 2159 2178", "to_the_nearest_spectators_Å": ["H7–H(l) 2.25", "Si5–H(l) 2.67", "H7–H(l) 2.70"], "structure_Å": "Si1 0.00 0.00 0.22; H2 -0.53 1.65 -0.05; H3 1.01 -1.42 0.37; H4 -0.59 -0.05 1.58; Si5 2.29 0.60 1.81; H6 2.91 1.85 2.37; H7 3.37 -0.45 1.81; Si8 0.94 0.00 3.65; H9 0.37 -1.37 3.54; H10 1.79 0.06 4.88; H11 -0.18 0.98 3.81; Nb(s) -0.31 1.35 -1.88; Nb(s) 1.07 -1.53 -1.52; Si(s) 2.11 0.80 -0.68; H(l) 3.82 -2.65 1.66; H(l) 3.47 2.64 0.57; H(l) 5.78 -1.60 2.24"}}, "notes": ["Si3H8* is bound differently on the clean face (Si to 2 Nb and 1 Si (×2); H to 1 Nb (×4); Si to 1 Si), so the two faces' values are of unlike states.", "The clean face's top is no saddle.", "Past the top further bonds part, to give SiH3SiH2* + SiH* + 2 H*, so the path doesn't end at the equation's products.", "In RPBE the reactant lies above the free molecule at this structure, so barriers and rates from that state mean little there."], "doubts": ["Some of these results are doubtful; see the notes after them."], "notes_on_the_results": {"doubts": ["Si3H8*, with the layer, moves an atom of the slab by about 1.44 Å, so it doesn't simply lie on the face as that was cut.", "On PET-MAD 30 of 112 starts of Si3H8* broke up, so it may split where it reaches the slab, as most of those starts put it in a ready hole in the layer. Its state is only the lowest that stayed whole.", "In rev-vdW-DF2 2 of 5 starts of Si3H8* on the clean face didn't stay as they were. The lowest of those became SiH3SiH2* + SiH2* + H*, 0.49 eV below the given state, which may be short-lived.", "On PET-MAD 33 of 112 starts of Si3H8* on the clean face broke up, so it may split as it lands. Its state is only the lowest that stayed whole.", "SiH3SiH2*, with the layer, moves an atom of the slab by about 1.95 Å, so it doesn't simply lie on the face as that was cut.", "In rev-vdW-DF2 1 of 6 starts of SiH3SiH2* on the clean face didn't stay as they were. The lowest of those became SiH2SiH2* + H*, 0.20 eV above the given state, which may be short-lived.", "SiH3*, with the layer, moves an atom of the slab by about 1.54 Å, so it doesn't simply lie on the face as that was cut.", "On a rigid slab the saddle has no imaginary mode, so its lowest one is left out of the rates.", "The top, with the layer, moves an atom of the slab by about 1.51 Å, so it doesn't simply lie on the face as that was cut."]}, "run_times": ["a search for a fragment's layers with the learned potential PET-MAD (167 atoms): 6,294 s on 16 vCPUs (AMD EPYC).", "anneals by molecular dynamics, and relaxations with a learned potential, and not DFT (135 atoms): 96 s on one shared H100.", "relaxations with a learned potential, and not DFT (135 atoms): 2 s on one shared H100.", "rev-vdW-DF2 relaxation of a slab in our DFT code, 5 runs (135 atoms): 147 to 368 s each on 16 vCPUs (AMD EPYC).", "rev-vdW-DF2 single point on a slab in our DFT code, with a search for lower electronic states, 3 runs (135 to 146 atoms): 59 to 762 s each on 16 vCPUs (AMD EPYC, Intel Xeon).", "a search for a fragment's poses with the learned potential PET-MAD (98 atoms): 1,390 s on 16 vCPUs (AMD EPYC).", "a search for a step's saddles with the learned potential PET-MAD, 2 runs (98 to 146 atoms): 1,120 to 6,101 s each on 16 vCPUs (AMD EPYC).", "a search for a fragment's poses among spectators with the learned potential PET-MAD (146 atoms): 1,878 s on 16 vCPUs (AMD EPYC).", "rev-vdW-DF2 search for a saddle and its ends in our DFT code, with the learned potential PET-MAD choosing the steps (146 atoms): 493 s on 16 vCPUs (AMD EPYC).", "r²SCAN+rVV10 single point on a slab in our DFT code, with a search for lower electronic states, 2 runs (135 to 146 atoms): 246 to 335 s each on 16 vCPUs (AMD EPYC, Intel Xeon).", "optB88-vdW single point on a slab in our DFT code, with a search for lower electronic states, 2 runs (135 to 146 atoms): 62 to 78 s each on 16 vCPUs (AMD EPYC).", "RPBE single point on a slab in our DFT code, with a search for lower electronic states, 2 runs (135 to 146 atoms): 64 to 81 s each on 16 vCPUs (AMD EPYC, Intel Xeon).", "rev-vdW-DF2 force constants of an adsorbate by finite differences in our DFT code, 2 runs (146 atoms): 1,193 to 1,790 s each on 16 vCPUs (Intel Xeon)."]}